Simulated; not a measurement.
{"title": "Electromigration barriers: the Ir vacancy on Ir(311)", "crystal": {"formula": "Ir", "structure": "fcc", "space group": "Fm-3m (225)", "r²SCAN conventional cell's edges in Å, and its angles": [3.845, 3.845, 3.845, 90.0, 90.0, 90.0]}, "face": "An ideal cut, bare and relaxed, with no search for a reconstruction.", "method": "Plane-wave PAW DFT, in a periodic slab of 72 atoms, 9.1 Å thick, with its lowest layers held, about 15 Å of vacuum and a dipole correction, at the perfect crystal's lattice at 0 K, with no spin–orbit coupling or zero-point energy. The learned potential PET-MAD proposed the starting structures, and gives none of the values. Structures and vibrations are r²SCAN's, without spin, with 0.25 eV of Gaussian smearing and k-points about 0.20 Å⁻¹ apart. Energies are single points on an interpolated mesh that is twice as fine, extrapolated from 0.15 eV of smearing to none, each with a search for lower electronic and magnetic states at 0.30 Å⁻¹. PBEsol and RPBE take those structures, scaled to their own volumes of the crystal. The smooth cutoff's middle is 570 eV in r²SCAN and 360 eV in the others.", "lab_check": "This method missed its lab check. The main method differed from 11 measured barriers of a metal's own adatom, on faces of Al, Cu, Ir, Rh and W, by 22% on average (9 too high), and gave no value for 1 more. Our limit for passing is 20%. Vacancies, formation energies and compounds' faces are unchecked.", "our_tests": "In r²SCAN, on pure metals, larger slabs moved 47 defects' easiest barriers on average by 5% of their mean size (0.29 eV at most, and 8 by over 10%), their formation energies by 10% (0.22 eV, and 22), and 39 activation energies by 4% (0.28 eV, and 7). Denser k-points moved barriers and activation energies by under 1% on average, and δD's prefactor by up to twofold. Compounds' faces weren't tested so. A search can miss a lower form or route. ", "about": "As this defect travels it carries 1 Ir atom the other way. A migration barrier is the highest saddle of the lowest route found on which the defect advances without end, over the lowest form that has the same atoms, which needn't lie on that route. How much it carries depends on its number too, so the activation energy adds its formation energy, with atoms taken from or given to the bulk. δD is its number per area in equilibrium, with its vibrations' entropy, times its diffusion coefficient and an atom's volume, on a terrace with no steps or thermal expansion. Neither δD nor the activation energy is given where it forms for under 0.15 eV in this slab, since a face with so cheap a defect wouldn't stay as it was cut. Rates are from classical harmonic transition-state theory, with the forms in equilibrium with each other, and are poor for barriers under about 0.15 eV. All methods use r²SCAN's vibrations of all the free atoms, in which any mode under 0.7 THz counts as that, but for a saddle's unstable one. Diffusion is that of a walk on the listed hops. A hop with no prefactor of its own takes that of r²SCAN's limiting one, and a form with no vibrations of its own takes the entropy of r²SCAN's lowest. The walk's count of parallel paths can be threefold off. The temperatures stand for a working chip, an accelerated test and the hottest step in making its wiring, at zero pressure. The current's force isn't calculated here. Lengths are in Å, volumes in Å³, charges in e and moments in μB. Bader charges are rough, and are left out where the program found their basins unstable.", "search": {"about": "The potential tried hops of near atoms into an empty site, and of two in a chain where one alone fell back. The defect had to stay within about 5 Å across, with at most three further misplaced atoms or empty sites, and no deeper than 1.6 Å. It sought no saddle over 7 eV. r²SCAN screened the likely hops by single points, and refined the lowest routes by climbing-image elastic bands.", "on the potential": {"forms": 2, "elastic bands": 34}, "in r²SCAN": {"single points": 9, "relaxations": 1, "elastic bands": 2}}, "formation energy of its lowest form, eV": {"r²SCAN": 0.6, "PBEsol": 0.65, "RPBE": 0.53, "spread": "0.12 eV, or 20% of their mean size"}, "supercell": [[5.4376, 9.0173, 0.0], [-5.4376, 9.0173, 0.0], [0.0, 0.0, 24.0]], "top layers of the clean face, in r²SCAN": {"Ir": {"mean Bader charge": -0.04}}, "forms, with energies over each method's lowest": [{"form": 1, "energy, eV": {"r²SCAN": 0.0, "PBEsol": 0.0, "RPBE": 0.0}, "in r²SCAN": {"parts": [{"part": "Ir vacancy", "site's depth under the top": 0.0, "neighbours": {"Ir": "2 at 2.53, 2 at 2.61, 1 at 2.74, 2 at 2.80"}}], "structure": {"elements, in order": "Ir71", "positions": [[0.0, 10.6568, 6.5], [-1.3594, 12.7062, 7.6593], [-1.3594, 10.2469, 8.8186], [0.0, 12.2963, 9.9779], [1.3594, 15.1654, 6.5], [0.0, 17.2148, 7.6593], [0.0, 14.7555, 8.8186], [-4.0782, 7.7876, 9.9779], [1.3594, 6.1481, 6.5], [0.0, 8.1975, 7.6593], [0.0, 5.7382, 8.8186], [1.3594, 7.7876, 9.9779], [2.7188, 10.6568, 6.5], [1.3594, 12.7062, 7.6593], [1.3594, 10.2469, 8.8186], [2.7188, 12.2963, 9.9779], [-1.3594, 6.1481, 6.5], [-2.7188, 8.1975, 7.6593], [-2.7188, 5.7382, 8.8186], [-1.3594, 7.7876, 9.9779], [-2.7188, 10.6568, 6.5], [1.3594, 3.6889, 7.6593], [-4.0782, 10.2469, 8.8186], [-2.7188, 12.2963, 9.9779], [-1.3594, 15.1654, 6.5], [2.7188, 8.1975, 7.6593], [2.7188, 5.7382, 8.8186], [4.0782, 7.7876, 9.9779], [0.0, 1.6395, 6.5], [-1.3594, 3.6889, 7.6593], [4.0782, 10.2469, 8.8186], [0.0, 3.279, 9.9779], [-0.0012, 9.8408, 11.1132], [-1.3488, 11.8943, 12.268], [-1.3941, 9.4489, 13.477], [-0.0187, 11.4472, 14.6657], [1.3615, 14.3505, 11.1145], [0.003, 16.4088, 12.2629], [0.0137, 13.9738, 13.4084], [-4.0911, 6.9803, 14.5729], [-1.3516, 13.4858, 15.5839], [1.3587, 5.3361, 11.1101], [-0.0031, 7.3916, 12.2631], [-0.0139, 4.9563, 13.4085], [1.3586, 6.9338, 14.6602], [-1.3633, 4.4502, 15.5848], [2.7188, 9.8424, 11.1224], [1.3636, 11.892, 12.2577], [1.3453, 9.4646, 13.3928], [2.7189, 11.4658, 14.6385], [0.0839, 8.9629, 15.5661], [-1.3617, 5.3333, 11.1145], [-2.7188, 7.4065, 12.2961], [-2.7189, 4.9687, 13.4251], [-1.3468, 6.98, 14.5731], [1.3633, 13.4673, 15.5846], [-2.7189, 9.8404, 11.124], [1.3487, 2.8772, 12.2679], [-4.0434, 9.4492, 13.4767], [-2.7187, 11.5133, 14.5631], [-0.0839, 17.9806, 15.5659], [-1.3587, 14.3532, 11.11], [2.7187, 7.3713, 12.2722], [2.7187, 4.9476, 13.4074], [4.0791, 6.9336, 14.6601], [1.3516, 4.4687, 15.5837], [0.0012, 0.8236, 11.113], [-1.3635, 2.8747, 12.2577], [4.0925, 9.4642, 13.3927], [0.0185, 2.4299, 14.6659], [2.7188, 8.957, 15.5632]]}}}], "hops, with energies likewise": [{"hop": 1, "from form": 1, "to form": 1, "moves": ["Ir goes 2.89 Å, from Ir's site to Ir's site"], "saddle, eV": {"r²SCAN": 1.89, "PBEsol": 2.0, "RPBE": 1.77}, "r²SCAN Vineyard prefactor from form 1, THz": 44.0}, {"hop": 2, "from form": 1, "to form": 1, "moves": ["Ir goes 2.75 Å, from Ir's site to Ir's site", "Ir goes 2.63 Å, from Ir's site to Ir's site"], "saddle, eV": {"r²SCAN": 1.93, "PBEsol": 2.14, "RPBE": 1.86}, "r²SCAN Vineyard prefactor from form 1, THz": 69.0}], "directions": {"along [0-11]": {"the hops in one period of r²SCAN's route, each in some orientation and sense": [1], "limiting hop": {"r²SCAN": 1, "PBEsol": 1, "RPBE": 1}, "migration barrier, eV": {"r²SCAN": 1.89, "PBEsol": 2.0, "RPBE": 1.77, "spread": "0.23 eV, or 12% of their mean size"}, "rates": {"r²SCAN unstable mode, i THz": 1.1, "r²SCAN Vineyard prefactor from form 1, in the fixed cell, THz": 44.0, "log10 of the passages over one such saddle each way, per second, over the number of defects in the lowest form": {"100 °C": {"r²SCAN": -11.9, "PBEsol": -13.3, "RPBE": -10.3, "spread": 3.0}, "300 °C": {"r²SCAN": -3.0, "PBEsol": -3.9, "RPBE": -1.9, "spread": 2.0}, "400 °C": {"r²SCAN": -0.5, "PBEsol": -1.3, "RPBE": 0.4, "spread": 1.7}}}, "log10 of the defect's own diffusion coefficient at 300 °C, in cm²/s": {"r²SCAN": -18.0, "PBEsol": -19.0, "RPBE": -17.0}, "limiting saddle, in r²SCAN": {"moving atoms": [{"element": "Ir", "off the straight line": 0.43, "neighbours": {"Ir": "1 at 2.43, 2 at 2.60, 1 at 2.80"}, "Bader charge": -0.03, "moment": 0.63}], "structure": {"elements, in order": "Ir71", "positions": [[0.0, 10.6568, 6.5], [-1.3594, 12.7062, 7.6593], [-1.3594, 10.2469, 8.8186], [0.0, 12.2963, 9.9779], [1.3594, 15.1654, 6.5], [0.0, 17.2148, 7.6593], [0.0, 14.7555, 8.8186], [-4.0782, 7.7876, 9.9779], [1.3594, 6.1481, 6.5], [0.0, 8.1975, 7.6593], [0.0, 5.7382, 8.8186], [1.3594, 7.7876, 9.9779], [2.7188, 10.6568, 6.5], [1.3594, 12.7062, 7.6593], [1.3594, 10.2469, 8.8186], [2.7188, 12.2963, 9.9779], [-1.3594, 6.1481, 6.5], [-2.7188, 8.1975, 7.6593], [-2.7188, 5.7382, 8.8186], [-1.3594, 7.7876, 9.9779], [-2.7188, 10.6568, 6.5], [1.3594, 3.6889, 7.6593], [-4.0782, 10.2469, 8.8186], [-2.7188, 12.2963, 9.9779], [-1.3594, 15.1654, 6.5], [2.7188, 8.1975, 7.6593], [2.7188, 5.7382, 8.8186], [4.0782, 7.7876, 9.9779], [0.0, 1.6395, 6.5], [-1.3594, 3.6889, 7.6593], [4.0782, 10.2469, 8.8186], [0.0, 3.279, 9.9779], [0.004, 9.8399, 11.1099], [-1.3603, 11.9234, 12.2573], [-1.3642, 9.4765, 13.3214], [0.0082, 11.441, 14.6565], [1.3637, 14.3525, 11.1178], [-0.0009, 16.3989, 12.2681], [0.0182, 13.9613, 13.4207], [-4.0848, 6.975, 14.5927], [-1.3538, 13.4882, 15.602], [1.3614, 5.3324, 11.1157], [0.0103, 7.394, 12.2835], [-0.0085, 4.9788, 13.4307], [1.3712, 6.9728, 14.6036], [-1.3527, 4.4453, 15.5808], [2.7171, 9.8423, 11.1206], [1.3663, 11.8922, 12.2737], [1.3402, 9.444, 13.4247], [2.7165, 11.4422, 14.6592], [-1.1177, 9.3562, 15.7399], [-1.3561, 5.3291, 11.1196], [-2.7262, 7.3968, 12.2801], [-2.6951, 4.9847, 13.4301], [-1.3528, 7.0305, 14.6097], [1.373, 13.4592, 15.5836], [-2.7312, 9.8442, 11.1086], [1.3537, 2.8754, 12.2834], [-4.055, 9.442, 13.4315], [-2.6776, 11.4177, 14.6596], [-0.0419, 17.9579, 15.5408], [-1.3572, 14.3521, 11.1149], [2.7217, 7.376, 12.2706], [2.7037, 4.9424, 13.4257], [4.0784, 6.9049, 14.6914], [1.36, 4.4279, 15.5861], [0.0025, 0.8262, 11.1173], [-1.3588, 2.8708, 12.2609], [4.08, 9.4533, 13.3978], [0.0235, 2.4172, 14.6647], [2.755, 8.9429, 15.5495]]}}}, "across [0-11]": {"the hops in one period of r²SCAN's route, each in some orientation and sense": [2], "limiting hop": {"r²SCAN": 2, "PBEsol": 2, "RPBE": 2}, "migration barrier, eV": {"r²SCAN": 1.93, "PBEsol": 2.14, "RPBE": 1.86, "spread": "0.28 eV, or 14% of their mean size"}, "activation energy, with its formation, eV": {"r²SCAN": 2.53, "PBEsol": 2.79, "RPBE": 2.39, "spread": "0.40 eV, or 16% of their mean size"}, "rates": {"r²SCAN unstable mode, i THz": 1.3, "r²SCAN Vineyard prefactor from form 1, in the fixed cell, THz": 69.0, "log10 of the passages over one such saddle each way, per second, over the number of defects in the lowest form": {"100 °C": {"r²SCAN": -12.3, "PBEsol": -15.1, "RPBE": -11.3, "spread": 3.8}, "300 °C": {"r²SCAN": -3.2, "PBEsol": -5.0, "RPBE": -2.5, "spread": 2.5}, "400 °C": {"r²SCAN": -0.6, "PBEsol": -2.2, "RPBE": -0.1, "spread": 2.1}}}, "log10 of the defect's own diffusion coefficient at 300 °C, in cm²/s": {"r²SCAN": -17.5, "PBEsol": -19.4, "RPBE": -16.9}, "limiting saddle, in r²SCAN": {"moving atoms": [{"element": "Ir", "off the straight line": 0.33, "neighbours": {"Ir": "1 at 2.45, 2 at 2.54, 1 at 2.91, 1 at 2.94, 1 at 3.05"}, "Bader charge": -0.01}, {"element": "Ir", "off the straight line": 0.28, "neighbours": {"Ir": "1 at 2.45, 1 at 2.47, 1 at 2.52, 1 at 2.53, 1 at 3.01"}, "Bader charge": -0.06}], "structure": {"elements, in order": "Ir71", "positions": [[0.0, 10.6568, 6.5], [-1.3594, 12.7062, 7.6593], [-1.3594, 10.2469, 8.8186], [0.0, 12.2963, 9.9779], [1.3594, 15.1654, 6.5], [0.0, 17.2148, 7.6593], [0.0, 14.7555, 8.8186], [-4.0782, 7.7876, 9.9779], [1.3594, 6.1481, 6.5], [0.0, 8.1975, 7.6593], [0.0, 5.7382, 8.8186], [1.3594, 7.7876, 9.9779], [2.7188, 10.6568, 6.5], [1.3594, 12.7062, 7.6593], [1.3594, 10.2469, 8.8186], [2.7188, 12.2963, 9.9779], [-1.3594, 6.1481, 6.5], [-2.7188, 8.1975, 7.6593], [-2.7188, 5.7382, 8.8186], [-1.3594, 7.7876, 9.9779], [-2.7188, 10.6568, 6.5], [1.3594, 3.6889, 7.6593], [-4.0782, 10.2469, 8.8186], [-2.7188, 12.2963, 9.9779], [-1.3594, 15.1654, 6.5], [2.7188, 8.1975, 7.6593], [2.7188, 5.7382, 8.8186], [4.0782, 7.7876, 9.9779], [0.0, 1.6395, 6.5], [-1.3594, 3.6889, 7.6593], [4.0782, 10.2469, 8.8186], [0.0, 3.279, 9.9779], [-0.0019, 9.8513, 11.121], [-1.3453, 11.9155, 12.263], [-1.385, 9.4553, 13.4326], [0.0944, 11.4294, 14.6061], [1.3577, 14.3442, 11.1208], [0.015, 16.401, 12.2733], [-0.0595, 13.9552, 13.5142], [-4.0923, 6.943, 14.5777], [-1.9509, 12.6594, 15.4597], [1.3571, 5.3411, 11.1159], [-0.0106, 7.4052, 12.2606], [0.0034, 4.9492, 13.3968], [1.3451, 6.9856, 14.6922], [-1.3688, 4.4466, 15.5944], [2.7218, 9.8401, 11.1252], [1.3609, 11.8924, 12.2623], [1.362, 9.439, 13.4031], [2.7508, 11.4529, 14.6328], [-0.0153, 9.006, 15.5705], [-1.3624, 5.3345, 11.1164], [-2.7148, 7.3798, 12.2751], [-2.7382, 4.948, 13.4145], [-1.3655, 6.9584, 14.5659], [1.4494, 13.4652, 15.6029], [-2.7204, 9.8485, 11.1221], [1.3633, 2.8982, 12.2588], [-4.0643, 9.4664, 13.3939], [-2.7494, 10.3442, 15.381], [0.058, 18.0503, 15.5684], [-1.3624, 14.3539, 11.1208], [2.7153, 7.3653, 12.2763], [2.7257, 4.9208, 13.424], [4.0983, 7.0194, 14.6035], [1.2344, 4.6388, 15.6382], [-0.0012, 0.8291, 11.1038], [-1.3457, 2.8609, 12.2686], [4.1011, 9.4587, 13.4194], [0.1065, 2.4589, 14.6457], [2.7284, 8.9809, 15.5863]]}}}}, "repeated in a wider and thicker slab of 165 sites, with no vibrations": {"formation energy, eV": {"r²SCAN": 0.61, "PBEsol": 0.65, "RPBE": 0.54}, "migration barrier, eV": {"along [0-11]": {"r²SCAN": 1.6, "PBEsol": 1.7, "RPBE": 1.49}, "across [0-11]": {"r²SCAN": 1.75, "PBEsol": 1.95, "RPBE": 1.69}}}, "for reference, copper's vacancy on (111), calculated alike": {"migration barrier, eV": {"r²SCAN": 0.74, "PBEsol": 0.75, "RPBE": 0.63}, "activation energy, with its formation, eV": {"r²SCAN": 1.61, "PBEsol": 1.68, "RPBE": 1.35}}, "run_times": ["r²SCAN relaxation of the crystal, and its stresses in each functional, in the DFT code (1 atoms): 17 s on 16 vCPUs (AMD EPYC).", "r²SCAN relaxation of the clean face in the DFT code, 2 runs (9 to 11 atoms): 25 to 69 s each on 16 vCPUs (AMD EPYC, Intel Xeon).", "r²SCAN relaxation, 2 runs (71 to 72 atoms): 90 to 97 s each on 16 vCPUs (AMD EPYC).", "r²SCAN single point, with a search for lower electronic states, in the DFT code (72 atoms): 692 s on 16 vCPUs (AMD EPYC).", "PBEsol single point, with a search for lower electronic states, in the DFT code, 9 runs (71 to 165 atoms): 18 to 36 s each on one H100.", "RPBE single point, with a search for lower electronic states, in the DFT code, 9 runs (71 to 165 atoms): 15 to 38 s each on one H100.", "r²SCAN vibrations in the DFT code (72 atoms): 68 s on one H100.", "search for forms and paths on a learned potential, 2 runs (71 to 164 atoms): 852 to 981 s each on 16 vCPUs (AMD EPYC).", "r²SCAN single points on proposed structures in the DFT code, 3 runs (71 to 164 atoms): 19 to 36 s each on one H100.", "r²SCAN climbing-image elastic band in the DFT code, 3 runs (71 to 164 atoms): 996 to 2,661 s each on 16 vCPUs (AMD EPYC, Intel Xeon).", "r²SCAN single point, with a search for lower electronic states, in the DFT code, 8 runs (71 to 165 atoms): 35 to 124 s each on one H100.", "r²SCAN vibrations, for some of the atoms, in the DFT code, 8 runs (71 atoms): 172 to 244 s each on one H100.", "r²SCAN relaxation, 3 runs (164 to 165 atoms): 16 to 27 s each on one H100.", "r²SCAN single points on proposed structures in the DFT code (164 atoms): 1,407 s on 16 vCPUs (Intel Xeon).", "r²SCAN climbing-image elastic band in the DFT code, 2 runs (164 atoms): 80 to 89 s each on one H100."]}